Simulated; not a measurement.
{"formula": "HfRh3", "space_group": "Pm-3m", "property": "relaxed structure and ground state", "method": {"name": "rVV10", "program": "VASP 6.6.1", "in_general": "The crystal is relaxed with density functional theory in VASP, a plane-wave PAW code, using rVV10, a nonlocal van der Waals functional, with spin. DFT starts from a learned potential's guess (PET-MAD or PET-OMat) where that lies near the starting structure, and from the starting structure too where the guess goes far. A few collinear magnetic orders are tried wherever a moment survives, and the relaxation keeps the starting symmetry unless such an order lowers it. All this is at 0 K, for perfectly ordered crystals, without zero-point energy, spin–orbit coupling or a Hubbard U. VASP gives the energies, forces and stresses, and our own optimiser moves the atoms and the cell, with the stress corrected for the finite cutoff."}, "structure": {"cell": {"a": 3.976}, "sites": [["Hf", "1a", 0, 0, 0], ["Rh", "3c", 0, 0.5, 0.5]], "relaxed_in": "rVV10", "starting_structure": "a measured one from the Crystallography Open Database", "before_relaxation": {"space_group": "Pm-3m", "cell": {"a": 3.911}, "sites": [["Hf", "1a", 0, 0, 0], ["Rh", "3c", 0, 0.5, 0.5]]}}, "values": {"volume_Å3_per_atom": 15.71, "density_g_per_cm3": 12.87, "formation_energy_eV_per_atom": -0.729, "band_gap_eV": 0.0, "magnetic_order": "none"}, "measured": ["Measured at an unlisted temperature: a = 3.911 Å (Transactions of the American Institute of Mining, Metallurgical and Petroleum Engineers 215, 976, 1959; COD 1537856). The relaxed volume is 5.1% larger."], "notes_on_the_results": {"notes": ["Relaxed HfRh₃: space group Pm-3m, 4 atoms in the primitive cell, 15.71 Å³ per atom, 12.87 g/cm³", "Neighbours: Hf has 12 Rh at 2.81 Å [cuboctahedron]. Rh has 4 Hf at 2.81 Å and 8 Rh at 2.81 Å [cuboctahedron]. The shortest Hf–Hf distance is 3.98 Å.", "Formation energy: −0.729 eV per atom, from hcp Hf (space group P6_3/mmc) and fcc Rh (space group Fm-3m).", "Magnetism: no moments. No lower state came from starting with parallel or opposed spins.", "Band gap (rVV10): none, so it is a metal. The density of states at the Fermi level, averaged over about 0.1 eV, is 0.91 per eV per atom."]}, "run_times": {"this_calculation": ["VASP, rVV10 single point, 9 runs (light settings): from 18 s (4 atoms, 432 k-points) to 1.9 min (8 atoms, 6×6×6 k-mesh, spin-polarised) on 16 vCPUs, summing to 6.8 min.", "The learned potential PET-OMat, finite-difference Hessian to precondition DFT's relaxation, 2 runs (4 atoms): 6 to 7 s each on 4 vCPUs (AMD EPYC).", "VASP, rVV10 relaxation, 2 runs (4 atoms, 3 steps): 49 s (500 k-points) and 1.9 min (2,048 k-points) on 16 vCPUs (Intel Xeon).", "VASP, rVV10 single point with band energies (4 atoms, 686 k-points, bands at 100 k-points): 29 s on 16 vCPUs (Intel Xeon).", "Together these used 2.7 vCPU-hours."]}}